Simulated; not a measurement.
{"formula": "Hf2Pd9Zn", "space_group": "P4/mmm", "property": "electric field gradients and quadrupole couplings", "method": {"name": "r²SCAN", "program": "our DFT code", "known_error": "In our tests on 74 crystals, 83 quadrupole couplings of various elements lay typically 10% from the measured ones, and within 25% four times in five, though small ones can be far off."}, "notes": ["The gradients are for atoms at rest. Vzz is the tensor's principal value of largest size. A coupling is the size of eQVzz/h, for the isotope's tabulated quadrupole moment Q (Stone, IAEA, INDC(NDS)-0833, 2021). A site's number counts its element's sites in the structure's order.", "Spin–orbit coupling is left out, which can move the gradients at and beside Hf. In our tests it moved some heavy elements' by next to nothing, and Bi's in Bi₂Se₃ by over half.", "At Pd1, Pd2, Pd3 and Pd4, a coarser mesh of k-points may change the gradient by up to a quarter, or by 0.04 × 10²¹ V/m² where it is small."], "caution": "Some of these results are doubtful; see the notes after them.", "structure": {"cell": {"a": 3.969, "c": 11.736}, "sites": [["Hf", "2g", 0, 0, 0.3256], ["Pd", "1c", 0.5, 0.5, 0], ["Pd", "2e", 0, 0.5, 0.5], ["Pd", "2h", 0.5, 0.5, 0.3328], ["Pd", "4i", 0, 0.5, 0.164], ["Zn", "1a", 0, 0, 0]], "relaxed_in": "r²SCAN", "starting_structure": "a calculated one from the Alexandria database"}, "values": {"sites": {"Hf": {"Vzz_1e21_V_per_m2": null}, "Pd1": {"Vzz_1e21_V_per_m2": -3.59, "asymmetry": 0.0, "isotope": "105Pd", "quadrupole_coupling_size_MHz": 57.4, "highest_NQR_line_MHz": 17.2}, "Pd2": {"Vzz_1e21_V_per_m2": -8.63, "asymmetry": 0.21, "isotope": "105Pd", "quadrupole_coupling_size_MHz": 138, "highest_NQR_line_MHz": 41.0}, "Pd3": {"Vzz_1e21_V_per_m2": -9.29, "asymmetry": 0.0, "isotope": "105Pd", "quadrupole_coupling_size_MHz": 148, "highest_NQR_line_MHz": 44.5}, "Pd4": {"Vzz_1e21_V_per_m2": -7.62, "asymmetry": 0.1, "isotope": "105Pd", "quadrupole_coupling_size_MHz": 122, "highest_NQR_line_MHz": 36.4}, "Zn": {"Vzz_1e21_V_per_m2": 0.56, "asymmetry": 0.0, "Vzz_axis": "along c", "isotope": "67Zn", "quadrupole_coupling_size_MHz": 1.64, "highest_NQR_line_MHz": 0.492}}}, "ground_state": {"method": "r²SCAN", "program": "our DFT code", "energy_above_hull_meV_per_atom": 5, "magnetic_order": "none"}, "notes_on_the_results": {"notes": ["In 10²¹ V/m², Vzz comes out as −0.03 (asymmetry 0.00) at Hf. That isn't given as a value, since it changes much with the k-points.", "The gradient at Pd1, Pd2, Pd3 and Pd4 is what is left of large parts that cancel. In our repeats of gradients over 0.3 × 10²¹ V/m² that passed our other checks, our DFT code's and VASP's sizes differed by over a quarter at 3 of 36 sites of Pd and 12 of 55 of Pt."]}, "run_times": {"this_property": ["Our DFT code, r²SCAN single point with electric field gradients (12 atoms, 1,014 k-points): 18 s on 16 vCPUs (AMD EPYC).", "Our DFT code, r²SCAN single point with electric field gradients (12 atoms, 486 k-points): 36 s on 4 vCPUs (AMD EPYC).", "Together these used 7.2 vCPU-minutes."]}}